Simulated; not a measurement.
{"formula": "Am2O(PO4)2", "space_group": "Cmce", "property": "relaxed structure and formation energy", "method": {"name": "r²SCAN", "program": "dft", "known_error": "On compounds of Pa to Cm in our tests, with or without rVV10, it missed over 50 measured formation enthalpies by 0.07 to 0.08 eV per atom and 147 volumes by 2.2% on average."}, "notes": ["DFT took every step of the relaxation. No distortion of lower symmetry was looked for, except any that an order of spins or orbitals brings, so the crystal may be unstable against one.", "The values with spin–orbit coupling rest on a further run, with no atom moved and the spins started along c. All the others leave it out. With Pa to Cm we haven't tested the coupling's effect on the formation energy against measurement, and it can differ much between functionals and between programs.", "The hull is built from a list of measured and predicted phases of these elements, in the same method. Most of those were relaxed by a learned potential and then loosely by DFT, which in a few left the potential's cell as it was.", "In our tests the cohesive energies of Th to Cm missed by up to 1 eV per atom.", "The density takes Am's mass number as 243.", "A label such as O1 counts that element's sites, in the structure's order.", "Our list of phases has no other structure of this formula, so none was compared.", "Nearly all the compounds of Am from which the hull is built are copies of like elements' compounds, so a missing competing phase is likelier than usual.", "A partly filled 5f shell has several states in r²SCAN, and a calculation can end in one that is up to 0.1 eV per atom above the lowest, with another gap and another ranking of the magnetic orders. In our tests against measurement, r²SCAN bound trivalent americium too weakly, by about 0.8 eV for each Am atom, and tetravalent by 0.4. So it can make americium divalent where it really isn't.", "The moments on americium are the spins alone, without the orbital moment, which opposes the spin and is usually as large or larger. The real moments on americium, and their order, may be quite different, or they may vanish.", "Americium has no stable isotope, so this crystal is radioactive.", "r²SCAN can choose the wrong magnetic order, or give one to a crystal that really has none."], "values": {"formation_energy_eV_per_atom": -2.722, "energy_above_hull_meV_per_atom": 47, "cohesive_energy_eV_per_atom": 5.56, "band_gap_eV": 0.76, "gap_is_direct": false, "least_direct_gap_eV": 0.84, "density_g_per_cm3": 5.84, "volume_Å3_per_atom": 15.14, "magnetic_order": "antiferromagnetic", "kind_of_order_is_decided_in_this_method": true, "net_moment_μB_per_formula_unit": 0.0, "formation_energy_with_spin_orbit_eV_per_atom": -2.786, "band_gap_with_spin_orbit_eV": 0.7, "dimensions_of_bonding": 3, "is_polar": false, "nearest_neighbours_Å": {"P–O": 1.52, "Am–O": 2.04}, "neighbours": {"Am": "7 O at 2.04 to 2.47 Å [distorted AmO₇ pentagonal bipyramid]", "P": "4 O (2 at 1.52 and 2 at 1.56 Å)", "O1": "2 Am at 2.04 Å (180° apart)", "O2": "1 P at 1.52 Å and 1 Am at 2.20 Å", "O3": "1 P at 1.52 Å and 1 Am at 2.22 Å", "O4": "1 P at 1.56 Å and 2 Am at 2.33 and 2.47 Å"}, "shortest_distances_of_other_pairs_Å": {"Am–Am": 3.98}, "lowest_mixture_of_other_formulas": [{"formula": "AmPO4", "space_group": "P2_1/c", "share_of_atoms": 0.923, "formation_energy_eV_per_atom": -2.998, "structure_is_by_analogy": true}, {"formula": "O2", "space_group": "C2/m", "share_of_atoms": 0.077, "formation_energy_eV_per_atom": -0.028, "structure_is_from": "the Materials Project"}], "energy_above_that_mixture_meV_per_atom": 47}, "structure": {"cell": {"a": 7.003, "b": 8.965, "c": 12.541}, "sites": [["Am", "8f", 0, 0.2067, 0.0689], ["P", "8f", 0, 0.1059, 0.3578], ["O", "4a", 0, 0, 0], ["O", "8f", 0, 0.0623, 0.6271], ["O", "8f", 0, 0.1423, 0.2397], ["O", "16g", 0.1704, 0.1802, 0.417]], "relaxed_in": "r²SCAN", "before_relaxation": {"source": "a guess, made by putting other elements into another crystal's structure, with its cell estimated from like compounds, by learned potentials and a fit to DFT's volumes", "space_group": "Cmce", "cell": {"a": 7.036, "b": 8.982, "c": 12.599}, "sites": [["Am", "8f", 0, 0.2078, 0.0697], ["P", "8f", 0, 0.1093, 0.3576], ["O", "4a", 0, 0, 0], ["O", "8f", 0, 0.0576, 0.6221], ["O", "8f", 0, 0.1396, 0.2393], ["O", "16g", 0.1699, 0.1849, 0.4151]]}}, "notes_on_the_results": {"notes": ["Through its 7 O, Am shares edges with 2 Am and 1 P, and corners with 1 Am and 4 P. Through its 4 O, P shares an edge with 1 Am, and corners with 4 Am.", "The formation energy is relative to distorted double hcp Am (antiferromagnetic in r²SCAN, unlike the real metal), black P (measured enthalpies usually start from red P or else from white P, which lies higher) and O₂ molecules.", "The relaxed crystal is itself among the listed phases, one built by analogy with a form of U₂P₂O₉.", "The band gap is indirect, from the zone-boundary point k = (0, 1, 0) to a point near k = (0.58, 0, 0.5). The least direct gap lies at a point near k = (0.37, 0, 0.5). r²SCAN puts the filled 5f levels of americium too high and the empty ones too low, so the real gap may be much wider than r²SCAN's, as it was by 1.5 to 2 eV in our tests of three dioxides. Here k is in the reciprocal axes of the conventional cell."]}, "run_times": {"relaxation_and_ground_state": ["r²SCAN single point, 6 runs (26 atoms, spin-polarised): from 51 s (32 k-points, light settings) to 2.6 min (32 k-points) on 4 vCPUs (Intel Xeon), summing to 10 min.", "r²SCAN single point, 11 runs (spin-polarised): from 21 s (26 atoms, 30 k-points, light settings) to 88 s (26 atoms, 128 k-points) on 16 vCPUs (Intel Xeon), summing to 10 min.", "r²SCAN relaxation, 2 runs (26 atoms, spin-polarised): 2.6 min (48 k-points, 10 steps) and 5.1 min (75 k-points, 7 steps) on 16 vCPUs (Intel Xeon).", "r²SCAN single point with band energies, 3 runs (26 atoms, spin-polarised): from 37 s (30 k-points, bands at 14 k-points) to 2.9 min (96 k-points, bands at 81 k-points) on 16 vCPUs, summing to 5.3 min.", "r²SCAN+SOC single point with band energies (26 atoms, 30 k-points, bands at 14 k-points): 9.0 min on 16 vCPUs (Intel Xeon).", "Together these used 9.3 vCPU-hours."]}}